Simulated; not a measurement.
{"formula": "Sm2Fe17H3", "space_group": "R-3m", "property": "relaxed structure and formation energy", "method": {"name": "r²SCAN", "program": "our DFT code", "known_error": "On magnetic metals in our tests, it missed measured formation enthalpies by 0.08 eV per atom and volumes by 2% on average. Its competing phases and elements may have used any of our builds. Put on one zero, their energies agreed within 0.13 meV per atom in nine of ten, but about one magnetic run in fifty ended in another state."}, "notes": ["A learned potential took the relaxation's first steps, and DFT finished it. No distortion of lower symmetry was looked for, except any that an order of spins or orbitals brings, so the crystal may be unstable against one.", "The hull is built from a list of measured and predicted phases of these elements, in the same method. Most of those were relaxed by a learned potential and then loosely by DFT, which in a few left the potential's cell as it was.", "The states at the Fermi level are averaged over about 0.1 eV.", "A label such as Fe1 counts that element's sites, in the structure's order.", "Our list of phases has no other structure of this formula, so none was compared.", "Sm is calculated as trivalent, with its 4f electrons held in the core, so their moment and levels are left out. Its PAW file is pslibrary's, regenerated with an added f projector that was set by agreement with VASP.", "Holding 4f in the core leaves false steps in formation energy from one lanthanide to the next. The energy above the hull mostly cancels these steps. A frozen 4f shell overstates the lanthanides' contraction.", "r²SCAN can give a metal moments that are too large, or that the real one lacks, and can choose the wrong order.", "r²SCAN puts the magnetic metals Cr, Fe and Co too low in energy beside many of their compounds, so this crystal's energy above the hull may be too high."], "values": {"formation_energy_eV_per_atom": -0.032, "energy_above_hull_meV_per_atom": 126, "band_gap_eV": 0.0, "states_at_fermi_level_per_eV_per_atom": 0.49, "unenhanced_sommerfeld_coefficient_mJ_per_K2_per_mol_of_atoms": 1.15, "density_g_per_cm3": 7.72, "volume_Å3_per_atom": 12.25, "magnetic_order_without_4f_moments": "ferromagnetic", "kind_of_order_is_decided_in_this_method": true, "net_moment_without_4f_moments_μB_per_formula_unit": 43.04, "dimensions_of_bonding": 3, "is_polar": false, "nearest_neighbours_Å": {"Fe–H": 1.85, "Fe–Fe": 2.4, "Sm–H": 2.5}, "neighbours": {"Sm": "3 H at 2.50 Å and 19 Fe at 3.05 to 3.30 Å", "Fe1": "13 Fe at 2.40 to 2.75 Å and 1 Sm at 3.05 Å", "Fe2": "10 Fe (4 at 2.45, 4 at 2.48 and 2 at 2.65 Å) and 2 Sm at 3.30 Å", "Fe3": "1 H at 1.85 Å, 10 Fe at 2.45 to 2.75 Å and 2 Sm at 3.11 Å", "Fe4": "1 H at 1.97 Å, 9 Fe at 2.48 to 2.70 Å and 3 Sm (1 at 3.15, 1 at 3.21 and 1 at 3.29 Å)", "H": "4 Fe (2 at 1.85 and 2 at 1.97 Å) and 2 Sm at 2.50 Å [HFe₄Sm₂ octahedron]"}, "lowest_mixture_of_other_formulas": [{"formula": "Fe", "share_of_atoms": 0.773}, {"formula": "SmH2", "space_group": "Fm-3m", "share_of_atoms": 0.204, "formation_energy_eV_per_atom": -0.771, "structure_is_from": "the Materials Project"}, {"formula": "Sm", "share_of_atoms": 0.023}], "energy_above_that_mixture_meV_per_atom": 126}, "structure": {"cell": {"a": 8.643, "c": 12.499}, "sites": [["Sm", "6c", 0, 0, 0.3395], ["Fe", "6c", 0, 0, 0.0958], ["Fe", "9d", 0.5, 0, 0.5], ["Fe", "18f", 0.2859, 0, 0], ["Fe", "18h", 0.1649, 0.8351, 0.1758], ["H", "9e", 0.5, 0, 0]], "relaxed_in": "r²SCAN", "before_relaxation": {"source": "a calculated one from the Materials Project", "space_group": "R-3m", "cell": {"a": 8.644, "c": 12.15}, "sites": [["Sm", "6c", 0, 0, 0.3444], ["Fe", "6c", 0, 0, 0.0975], ["Fe", "9d", 0.5, 0, 0.5], ["Fe", "18f", 0.2839, 0, 0], ["Fe", "18h", 0.1645, 0.8355, 0.1767], ["H", "9e", 0.5, 0, 0]]}}, "notes_on_the_results": {"notes": ["Through its 3 H, Sm shares corners with 3 Sm (Sm–H–Sm 180°). That count leaves out Fe.", "The formation energy is relative to rhombohedral Sm, ferromagnetic bcc Fe and H₂ molecules.", "The relaxed crystal is itself among the listed phases, one from the Materials Project, and the Materials Project or the COD lists a sample in its space group."]}, "run_times": {"relaxation_and_ground_state": ["The learned potential PET-OMat, first guess at the structure, which DFT may not use (22 atoms): 7 s on 4 vCPUs (Intel Xeon).", "Our DFT code, r²SCAN single point, 2 runs (22 atoms): 21 s (50 k-points, spin-polarised) and 22 s (175 k-points, light settings) on 4 vCPUs (AMD EPYC).", "Our DFT code, r²SCAN single point, 16 runs (spin-polarised): from 9 s to 1.8 min (both of those: 22 atoms, 175 k-points, light settings) on 16 vCPUs (AMD EPYC), summing to 7.6 min.", "Our DFT code, r²SCAN relaxation, 3 runs (22 atoms, 175 k-points, spin-polarised): from 36 s (7 steps) to 64 s (11 steps) on 16 vCPUs (AMD EPYC), summing to 2.4 min.", "Our DFT code, r²SCAN single point (22 atoms, 175 k-points, spin-polarised, light settings): 4.3 min on 16 vCPUs (AMD EPYC).", "Our DFT code, r²SCAN single point with band energies (22 atoms, 400 k-points, bands at 98 k-points, spin-polarised): 59 s on 16 vCPUs (AMD EPYC).", "Together these used 4.1 vCPU-hours."]}}